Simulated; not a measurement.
{"material": "amorphous Al₃₇Ca₃₂B₃₁ oxynitride with 7% N", "family": "silicate glasses and oxynitrides", "design": {"base": "Al", "second": "B", "second_percent": 31, "third": "Ca", "third_percent": 32, "fourth": null, "fourth_percent": 0, "nitrogen": 7}, "nominal_atomic_percent": {"Al": 16.12, "B": 13.51, "Ca": 13.95, "N": 3.95, "O": 52.47}, "method": "One cell of this glass, which learned potentials quenched from the melt and DFT then relaxed. One cell's values scatter about the glass's. Springs kept the hot anions from pairing. So fast a quench leaves more disorder than a real glass has, and the composition may really crystallise or unmix. VASP then calculated the cells in r²SCAN+rVV10 at one k-point, without spin. A cell counts as relaxed if no force is over 0.15 eV/Å. A learned potential proposes how the ions follow a strain or a field, and directions in which it slides are pinned. That can leave one cell's modulus a fifth too high. The moduli are Voigt's averages, an upper bound. Neighbours are counted within 1.32 times the cation's usual distance to its three nearest anions, and their means are over the cations. The mean bond length averages each kind of bond's median. The formation energy is from the elements' crystals and molecules, whose runs had their own cutoff and k-meshes, with no correction. The electrons' responses are plain r²SCAN's. The spectrum is of independent electrons on a finer mesh, with the empty bands raised by HSE06's shift. Tauc's line is fitted where α is 30,000 to 200,000 per cm, and no gap is given where it ends well below the cells' lowest transitions. The index is at 633 nm, from ε∞ in a finite field, with that spectrum's dispersion.", "check_against_measurements": {"summary": "Against measurements on dense films and bulk glasses of oxides and oxynitrides, this method's mean error, and its root-mean-square error in a change, were: density 1% low and 5% (45 cases); Young's modulus 18% low and 21% (29 cases); index 1% high and 3% (34 cases); dielectric constant κ 3% low and 37% (76 cases); Tauc gap 13% low and 23% (31 cases, and 1 with no value). Over amorphous materials of all sorts, they were 1% high and 2% for 50 bond lengths, and 1% high and 13% for 53 coordination numbers. No formation energy or thermal conductivity was compared.", "properties": {"density": {"bar": "met", "least_change_taken_as_resolved": "12%"}, "Young's modulus": {"bar": "missed, with an error in a change of 21% (23% among films), against a bar of 11% and 64% for predicting no change", "least_change_taken_as_resolved": "26%"}, "refractive index": {"bar": "missed, with an error in a change of 4.1% among films, against a bar of 3.5% and 19% for predicting no change", "least_change_taken_as_resolved": "7%"}, "dielectric constant κ": {"bar": "missed, with an error in a change of 37% (45% among films), against a bar of 15% and 90% for predicting no change", "least_change_taken_as_resolved": "57%"}, "Tauc gap": {"bar": "missed, with an error in a change of 23%, against a bar of 9% and 39% for predicting no change", "least_change_taken_as_resolved": "26%"}, "mean bond length": {"bar": "missed, with an error in a change of 2.7% among films, against a bar of 2% and 22% for predicting no change", "least_change_taken_as_resolved": "4%"}, "mean coordination number": {"bar": "missed, with an error in a change of 13% (15% among films), against a bar of 10% and 69% for predicting no change", "least_change_taken_as_resolved": "17%"}}}, "atoms_in_the_cell": {"Al": 17, "B": 13, "Ca": 14, "N": 4, "O": 53}, "density_g_per_cm3": 2.689, "youngs_modulus_gpa": 80.3, "mean_coordination": 4.477, "mean_bond_length_angstrom": 1.986, "formation_energy_ev_per_atom": -2.958, "bulk_modulus_gpa": 64.224, "shear_modulus_gpa": 31.085, "failures": [], "structure_from_the_learned_potential": {"cubic_cell_side_angstrom": 10.852, "positions_angstrom": {"Al": [[9.859, 3.677, 2.511], [2.786, 9.241, 1.793], [10.16, 5.996, 0.471], [4.069, 3.755, 2.428], [2.958, 9.35, 9.591], [0.161, 0.631, 1.452], [0.105, 10.419, 3.933], [5.361, 10.217, 3.47], [0.747, 0.645, 9.698], [8.07, 3.915, 5.05], [2.549, 4.162, 4.934], [2.92, 6.943, 7.406], [0.631, 5.145, 8.563], [3.237, 8.307, 4.744], [10.788, 2.384, 4.73], [10.538, 8.686, 1.567], [8.74, 10.171, 10.529]], "B": [[10.783, 2.551, 7.657], [10.648, 5.234, 4.736], [3.46, 4.512, 8.699], [2.299, 1.631, 3.562], [7.183, 6.123, 0.258], [6.865, 1.275, 5.105], [0.728, 8.97, 5.966], [7.424, 9.022, 8.443], [3.994, 1.127, 1.831], [7.025, 3.998, 2.712], [7.422, 1.583, 10.02], [10.272, 7.6, 4.198], [3.425, 0.75, 8.434]], "Ca": [[8.294, 4.584, 8.49], [1.588, 0.593, 6.578], [7.963, 0.945, 2.504], [5.681, 3.656, 10.797], [5.187, 9.754, 7.01], [2.025, 5.98, 2.106], [7.7, 7.817, 2.237], [10.755, 8.15, 8.977], [8.982, 10.611, 6.817], [5.352, 2.646, 7.165], [2.736, 2.796, 10.611], [5.523, 10.183, 0.264], [5.008, 7.083, 9.841], [5.224, 5.413, 5.346]], "N": [[3.355, 2.039, 2.708], [7.473, 0.603, 0.028], [0.043, 8.75, 4.713], [9.864, 4.016, 4.445]], "O": [[4.636, 1.512, 0.72], [4.337, 3.508, 9.016], [6.596, 9.735, 2.364], [2.109, 9.136, 5.883], [8.684, 9.523, 8.886], [9.973, 6.432, 4.919], [0.529, 2.642, 6.443], [10.401, 3.738, 8.235], [7.847, 2.182, 4.72], [10.577, 1.311, 8.241], [1.23, 6.578, 7.736], [9.046, 8.748, 0.599], [0.484, 7.301, 0.707], [1.155, 5.247, 4.753], [1.134, 9.79, 1.609], [6.407, 8.854, 9.339], [1.713, 2.652, 4.324], [3.556, 8.301, 8.333], [3.577, 4.512, 0.938], [7.194, 4.317, 6.508], [6.754, 0.841, 6.379], [8.133, 3.433, 2.112], [4.7, 9.29, 4.762], [1.332, 1.388, 0.398], [4.056, 10.748, 9.319], [3.549, 8.708, 0.271], [1.742, 0.385, 3.743], [2.122, 4.348, 9.036], [3.93, 5.719, 8.256], [10.46, 2.023, 2.634], [5.817, 3.644, 2.219], [0.076, 9.39, 7.06], [3.809, 3.843, 6.071], [7.237, 2.587, 9.255], [6.081, 0.855, 4.052], [10.813, 4.754, 1.547], [4.018, 10.568, 2.217], [10.146, 0.29, 10.745], [8.431, 6.017, 0.824], [6.827, 5.472, 9.939], [2.227, 1.331, 8.744], [10.2, 5.864, 9.554], [3.616, 6.944, 5.788], [2.819, 8.023, 3.053], [1.311, 9.81, 9.498], [9.891, 7.606, 2.884], [6.219, 6.842, 0.895], [7.302, 8.914, 7.105], [9.885, 10.407, 2.529], [7.098, 4.809, 3.824], [10.339, 0.702, 5.128], [3.544, 4.864, 3.645], [3.887, 0.836, 7.157]]}}, "structure_relaxed_by_dft": {"cubic_cell_side_angstrom": 10.843, "positions_angstrom": {"Al": [[9.856, 3.673, 2.504], [2.787, 9.237, 1.795], [10.156, 5.997, 0.482], [4.072, 3.767, 2.417], [2.954, 9.336, 9.583], [0.166, 0.626, 1.459], [0.124, 10.395, 3.922], [5.356, 10.227, 3.466], [0.745, 0.647, 9.694], [8.064, 3.918, 5.051], [2.544, 4.16, 4.931], [2.923, 6.932, 7.401], [0.617, 5.148, 8.554], [3.241, 8.314, 4.748], [10.776, 2.365, 4.718], [10.533, 8.678, 1.567], [8.736, 10.156, 10.513]], "B": [[10.763, 2.555, 7.653], [10.639, 5.229, 4.728], [3.449, 4.495, 8.674], [2.3, 1.638, 3.55], [7.176, 6.118, 0.286], [6.869, 1.274, 5.119], [0.739, 8.951, 5.964], [7.412, 9.004, 8.426], [3.983, 1.135, 1.816], [7.016, 3.982, 2.703], [7.416, 1.574, 9.986], [10.27, 7.593, 4.197], [3.422, 0.766, 8.432]], "Ca": [[8.271, 4.594, 8.498], [1.59, 0.588, 6.585], [7.964, 0.942, 2.502], [5.669, 3.629, 10.775], [5.172, 9.749, 7.014], [2.032, 5.987, 2.125], [7.7, 7.836, 2.238], [10.741, 8.148, 8.966], [8.981, 10.6, 6.815], [5.355, 2.651, 7.166], [2.701, 2.821, 10.61], [5.513, 10.179, 0.253], [4.993, 7.06, 9.862], [5.216, 5.406, 5.342]], "N": [[3.356, 2.052, 2.695], [7.466, 0.597, 0.011], [0.081, 8.726, 4.7], [9.857, 4.012, 4.434]], "O": [[4.615, 1.512, 0.692], [4.317, 3.483, 9.009], [6.6, 9.759, 2.357], [2.124, 9.151, 5.888], [8.674, 9.521, 8.868], [9.963, 6.426, 4.925], [0.507, 2.636, 6.433], [10.376, 3.749, 8.22], [7.857, 2.179, 4.737], [10.564, 1.318, 8.252], [1.23, 6.575, 7.726], [9.044, 8.731, 0.587], [0.499, 7.297, 0.71], [1.159, 5.248, 4.733], [1.137, 9.781, 1.611], [6.395, 8.839, 9.329], [1.715, 2.65, 4.324], [3.553, 8.283, 8.335], [3.578, 4.53, 0.927], [7.182, 4.312, 6.511], [6.753, 0.828, 6.392], [8.133, 3.419, 2.109], [4.706, 9.295, 4.76], [1.339, 1.377, 0.403], [4.049, 10.734, 9.305], [3.546, 8.699, 0.275], [1.746, 0.386, 3.724], [2.104, 4.339, 9.008], [3.93, 5.708, 8.251], [10.452, 2.015, 2.637], [5.812, 3.621, 2.199], [0.073, 9.377, 7.052], [3.793, 3.848, 6.087], [7.213, 2.587, 9.23], [6.081, 0.865, 4.061], [10.819, 4.743, 1.539], [4.018, 10.564, 2.21], [10.139, 0.284, 10.744], [8.429, 6.015, 0.846], [6.812, 5.457, 9.96], [2.219, 1.345, 8.74], [10.185, 5.87, 9.553], [3.621, 6.948, 5.787], [2.835, 8.026, 3.057], [1.312, 9.807, 9.478], [9.886, 7.593, 2.879], [6.214, 6.85, 0.919], [7.287, 8.897, 7.084], [9.878, 10.381, 2.526], [7.076, 4.787, 3.825], [10.34, 0.678, 5.123], [3.554, 4.857, 3.65], [3.885, 0.85, 7.15]]}}, "run_times": ["melt and quench on the learned potential PET-MAD-S 1.6 (with VASP's single points, to correct its pressure), 6 runs (101 atoms): 6,903 to 7,163 s each on 4 vCPUs (AMD EPYC).", "r²SCAN+rVV10 relaxation in VASP, 6 runs (101 atoms): 232 to 1,323 s each on 16 vCPUs (AMD EPYC).", "r²SCAN response to a field in VASP, 4 runs (101 atoms): 844 to 3,152 s each on 16 vCPUs (AMD EPYC, Intel Xeon).", "r²SCAN+rVV10 force constants in VASP, 4 runs (101 atoms): 573 to 686 s each on 16 vCPUs (AMD EPYC).", "r²SCAN+rVV10 elastic constants in VASP, 6 runs (101 atoms): 459 to 1,185 s each on 16 vCPUs (AMD EPYC, Intel Xeon).", "HSE06 levels in VASP, 4 runs (101 atoms): 114 to 214 s each on 16 vCPUs (AMD EPYC, Intel Xeon).", "r²SCAN optical spectrum in VASP, 4 runs (101 atoms): 539 to 827 s each on 16 vCPUs (AMD EPYC, Intel Xeon)."]}